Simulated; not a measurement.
{"material": "amorphous SiO₂/largely crystalline HfO₂ with an oxide layer of Ge, at 3.6×10¹⁴ cations/cm²", "family": "thinner and thicker dipole layers between amorphous silica and largely crystalline hafnia", "design": {"dopant": "Ge", "codopant": null, "share": 50, "cations": 4}, "added_cations_1e14_per_cm2": {"Ge": 3.63}, "method": "Learned potentials made this structure. NEP89 quenched the two films, and PET-MAD relaxed them, and then, with every mass set to 25 u, melted the middle of the stack at 5000 K, held it at 3200 K for 4.5 ps, cooled it to 1400 K in 9 ps and then to 100 K, and relaxed it. r²SCAN at 500 eV (PAW, Γ point, dipole correction) then relaxed it for up to 12 steps, towards 0.12 eV/Å. Atoms tagged 0 stayed where the potentials put them, and those tagged 2 moved as one body. The undoped stacks' and crystalline oxides' values were calculated beforehand in the DFT code, with the same PAW files. A threshold shift is the vacuum step of a blank, which is the same stack with a layer of HfO₂, less this stack's. The blank's layer has as many cations as this one. What HSE06 adds to the blank is taken from a blank with eight. No cell was tested for whether bonds still join the silica to the hafnia.", "check_against_measurements": "At this dose the method failed its check. With La, Al and Y, mean shifts from the blank were 0.165 V off, where predicting no shift gives 0.166, though the three came out in the measured order. From the stack with no layer, which wasn't the check's zero, they were 0.05 V off. The measured values were interpolated or scaled from other doses, and the other elements and quantities are unchecked at this one. No measured shift was compared for Ge.", "limits": "There is no silicon channel, gate metal or fixed charge, and the layer was put at the interface by hand. The potentials have no explicit long-range electrostatics. PET-MAD's energies favour large dipoles more than r²SCAN's do, so it probably exaggerates differences between layers. The slab's free faces can set its gap. The melt's height is fixed by an assumed volume for each oxide, which the added thickness mostly repeats.", "note": "This is one small glass. Its step scatters from glass to glass by 0.6 to 1.2 V, depending on the layer, so only the mean of many is a prediction. A state's shares are as the DFT code divides it among the atoms, and another division would give other shares.", "zero_of_the_shifts": "The blank only adds HfO₂ to HfO₂, which should shift nothing, yet its vacuum step lies 0.21 ± 0.05 V from that of the stack with no layer, for an unknown cause. So the zero of these shifts is unsure by about that much, and those from the blank were mostly more negative than the measured ones.", "threshold_shift_of_all_cells_V": {"mean": 0.013, "standard_error": 0.075, "cells": 125, "mean_from_the_stack_with_no_layer": 0.232}, "r2SCAN": {"vacuum_step_hafnia_less_silica_eV": -1.675, "slab_gap_eV": 3.908, "highest_filled_state_shares": {"O": 0.95, "Si": 0.0, "Hf": 0.05, "Ge": 0.0}, "lowest_empty_state_shares": {"O": 0.45, "Si": 0.0, "Hf": 0.47, "Ge": 0.07}, "threshold_shift_V": 0.676, "largest_force_left_eV_per_angstrom": 0.049, "dopants": {"Ge": {"effective_coordination_number": 4.19, "oxygen_bond_angstrom": 1.764, "share_of_its_oxygens_on_Si": 0.36, "share_of_its_oxygens_on_Hf": 0.57}}, "Si_O_Si_bridges": 43, "oxygens_on_one_Si": 10, "O_O_bonds": 0}, "structure_from_the_learned_potentials": {"cell_angstrom": [10.5, 10.5, 28.0], "elements": "O O Si O O O O Si Si O O Si O O O Si O O Si Si Si O O Si O O O Si O O Si Si O O O O O Si Si O O O Si Si O O Si O O Si O O O O O O O O O Si O Si Si O O O O Si Si O O Si O Hf O Hf O Hf Hf O O Hf Hf O O O O Hf O O O O O O O Hf O Hf O Hf O Hf O O Hf O O Hf O O O Hf O Hf O O O O O Hf O O O Hf O O O O Hf Hf O Hf Hf Hf O O O Hf O O O O O Hf O O O Ge O Ge Ge O O Ge O O", "tags": "011101000101001110010010000011001100010010101110111010100001101011110111112211121121222211222112111112122111222222221111121112121221121222211222111111111111", "positions_angstrom": [[2.293, 9.936, 7.302], [7.629, 0.758, 10.326], [5.072, 7.826, 11.848], [3.006, 5.121, 11.17], [10.026, 10.475, 7.507], [9.202, 8.717, 10.98], [7.614, 9.796, 6.199], [3.198, 8.731, 6.708], [0.568, 2.601, 8.775], [4.126, 1.44, 12.8], [9.346, 1.275, 5.41], [3.758, 1.254, 11.209], [1.461, 1.271, 8.783], [9.196, 4.045, 5.542], [6.184, 2.667, 12.271], [6.313, 6.2, 9.914], [6.564, 8.47, 12.09], [6.15, 9.936, 8.354], [1.002, 10.329, 8.202], [7.01, 4.02, 11.902], [3.392, 6.002, 7.584], [3.493, 7.612, 7.861], [7.316, 4.657, 13.363], [0.441, 7.893, 5.908], [5.853, 1.203, 6.392], [0.282, 7.858, 7.549], [1.754, 5.787, 7.651], [6.083, 5.442, 6.85], [7.728, 6.719, 10.548], [4.932, 0.389, 10.5], [0.398, 6.431, 8.36], [9.341, 2.633, 6.331], [6.116, 4.823, 10.78], [3.604, 2.678, 10.431], [2.081, 8.043, 5.636], [0.166, 2.857, 7.233], [4.703, 9.292, 6.226], [3.015, 4.096, 9.884], [6.062, 10.117, 6.738], [10.09, 9.16, 5.326], [8.804, 2.404, 14.523], [6.029, 2.026, 8.853], [3.518, 5.404, 12.708], [9.2, 10.286, 6.102], [0.827, 9.429, 9.54], [1.463, 3.801, 9.426], [9.653, 1.289, 13.715], [9.614, 5.577, 7.764], [9.39, 1.258, 12.131], [4.98, 2.685, 13.328], [9.786, 2.191, 9.641], [6.267, 6.156, 8.293], [2.384, 5.817, 13.795], [4.55, 5.86, 6.383], [2.368, 0.422, 11.371], [10.116, 6.56, 5.396], [7.469, 5.895, 6.076], [5.995, 3.833, 6.854], [8.076, 2.392, 7.311], [6.213, 0.585, 9.543], [3.954, 8.912, 12.146], [9.087, 5.544, 6.187], [8.728, 1.881, 10.796], [3.85, 4.76, 8.554], [1.145, 8.781, 17.569], [1.118, 8.437, 11.96], [5.136, 7.246, 10.326], [0.241, 8.372, 10.58], [6.465, 2.39, 7.336], [8.277, 3.406, 11.132], [0.373, 6.851, 9.918], [8.035, 7.831, 11.704], [5.746, 2.631, 14.869], [1.073, 0.236, 18.527], [4.593, 0.511, 20.664], [8.085, 1.772, 22.243], [1.118, 5.775, 17.253], [1.092, 3.51, 18.276], [2.386, 6.303, 15.717], [6.331, 2.924, 22.672], [4.685, 6.54, 12.768], [8.096, 8.936, 18.19], [9.831, 4.358, 21.141], [10.308, 1.844, 18.547], [4.592, 5.76, 20.659], [9.838, 0.482, 22.617], [1.081, 0.516, 20.66], [4.587, 7.02, 22.24], [3.074, 7.122, 18.735], [8.213, 5.477, 16.164], [9.84, 8.173, 22.67], [8.088, 8.488, 20.857], [4.589, 8.487, 20.852], [2.378, 1.895, 18.555], [1.014, 3.25, 16.317], [4.585, 1.772, 22.243], [7.893, 3.255, 17.24], [4.516, 5.307, 18.347], [6.188, 9.306, 18.952], [8.146, 1.818, 18.62], [4.184, 4.057, 13.289], [1.082, 1.773, 22.242], [0.712, 7.904, 15.175], [1.082, 3.24, 20.85], [1.084, 7.023, 22.237], [3.071, 9.957, 19.014], [3.874, 5.392, 16.426], [7.68, 3.835, 15.205], [6.341, 0.482, 22.615], [4.584, 3.234, 20.848], [2.834, 5.731, 22.602], [9.837, 9.61, 21.144], [8.08, 5.766, 20.66], [2.833, 4.353, 21.138], [8.082, 3.239, 20.852], [1.076, 5.764, 20.657], [8.088, 0.281, 17.513], [6.277, 1.843, 19.206], [6.4, 4.73, 18.994], [9.279, 8.388, 14.732], [2.757, 4.432, 19.072], [2.835, 8.17, 22.668], [4.637, 3.16, 17.573], [4.419, 1.399, 18.822], [9.857, 9.647, 19.109], [6.335, 5.731, 22.616], [9.294, 7.07, 18.496], [6.335, 8.172, 22.674], [4.376, 8.469, 18.075], [6.34, 9.606, 21.146], [8.093, 0.515, 20.662], [0.878, 7.102, 18.672], [8.183, 5.279, 18.154], [6.333, 4.357, 21.143], [4.672, 0.588, 16.969], [9.832, 2.924, 22.67], [2.835, 0.481, 22.61], [8.086, 7.02, 22.244], [2.834, 2.922, 22.668], [3.268, 8.215, 16.145], [2.266, 9.916, 14.164], [1.087, 8.49, 20.846], [9.831, 5.732, 22.612], [2.838, 9.606, 21.143], [8.647, 7.422, 13.148], [3.224, 2.21, 15.093], [8.178, 8.378, 16.304], [4.581, 2.158, 16.164], [9.826, 4.394, 18.99], [1.543, 1.904, 15.381], [1.801, 9.208, 15.759], [5.593, 6.977, 17.847], [1.372, 0.391, 16.369], [2.373, 9.548, 12.464], [0.722, 1.737, 13.887], [9.445, 10.28, 14.289]]}, "structure_after_r2SCAN": {"cell_angstrom": [10.5, 10.5, 28.0], "elements": "O O Si O O O O Si Si O O Si O O O Si O O Si Si Si O O Si O O O Si O O Si Si O O O O O Si Si O O O Si Si O O Si O O Si O O O O O O O O O Si O Si Si O O O O Si Si O O Si O Hf O Hf O Hf Hf O O Hf Hf O O O O Hf O O O O O O O Hf O Hf O Hf O Hf O O Hf O O Hf O O O Hf O Hf O O O O O Hf O O O Hf O O O O Hf Hf O Hf Hf Hf O O O Hf O O O O O Hf O O O Ge O Ge Ge O O Ge O O", "tags": "011101000101001110010010000011001100010010101110111010100001101011110111112211121121222211222112111112122111222222221111121112121221121222211222111111111111", "positions_angstrom": [[2.293, 9.936, 7.302], [7.608, 0.714, 10.284], [5.069, 7.83, 11.821], [3.012, 5.143, 11.094], [10.026, 10.475, 7.507], [9.183, 8.701, 10.928], [7.614, 9.796, 6.199], [3.198, 8.731, 6.708], [0.568, 2.601, 8.775], [4.085, 1.415, 12.723], [9.346, 1.275, 5.41], [3.713, 1.234, 11.136], [1.461, 1.271, 8.783], [9.196, 4.045, 5.542], [6.154, 2.608, 12.143], [6.283, 6.191, 9.896], [6.567, 8.464, 12.047], [6.15, 9.936, 8.354], [1.002, 10.329, 8.202], [6.973, 3.971, 11.789], [3.392, 6.002, 7.584], [3.493, 7.612, 7.861], [7.268, 4.613, 13.24], [0.441, 7.893, 5.908], [5.853, 1.203, 6.392], [0.282, 7.858, 7.549], [1.754, 5.787, 7.651], [6.083, 5.442, 6.85], [7.709, 6.689, 10.502], [4.889, 0.363, 10.446], [0.398, 6.431, 8.36], [9.341, 2.633, 6.331], [6.066, 4.792, 10.702], [3.582, 2.665, 10.377], [2.081, 8.043, 5.636], [0.166, 2.857, 7.233], [4.703, 9.292, 6.226], [3.003, 4.09, 9.851], [6.062, 10.117, 6.738], [10.09, 9.16, 5.326], [8.768, 2.327, 14.432], [6.029, 2.026, 8.853], [3.52, 5.399, 12.626], [9.2, 10.286, 6.102], [0.829, 9.413, 9.524], [1.446, 3.807, 9.419], [9.608, 1.214, 13.619], [9.614, 5.577, 7.764], [9.33, 1.191, 12.049], [4.959, 2.66, 13.205], [9.781, 2.153, 9.602], [6.267, 6.156, 8.293], [2.324, 5.776, 13.646], [4.55, 5.86, 6.383], [2.332, 0.398, 11.292], [10.116, 6.56, 5.396], [7.469, 5.895, 6.076], [5.995, 3.833, 6.854], [8.076, 2.392, 7.311], [6.188, 0.578, 9.527], [3.953, 8.916, 12.121], [9.087, 5.544, 6.187], [8.7, 1.846, 10.727], [3.85, 4.76, 8.554], [0.958, 8.75, 17.365], [1.108, 8.411, 11.921], [5.123, 7.253, 10.3], [0.226, 8.357, 10.551], [6.465, 2.39, 7.336], [8.248, 3.376, 11.028], [0.362, 6.833, 9.915], [8.021, 7.804, 11.638], [5.701, 2.587, 14.743], [0.883, 0.204, 18.324], [4.397, 0.469, 20.451], [7.889, 1.731, 22.03], [0.938, 5.747, 17.055], [0.912, 3.466, 18.082], [2.242, 6.269, 15.55], [6.135, 2.882, 22.459], [4.679, 6.539, 12.732], [7.907, 8.914, 18.001], [9.635, 4.317, 20.928], [10.121, 1.809, 18.321], [4.397, 5.719, 20.446], [9.642, 0.441, 22.404], [0.886, 0.474, 20.447], [4.391, 6.979, 22.028], [2.889, 7.078, 18.546], [8.172, 5.435, 15.992], [9.645, 8.132, 22.457], [7.893, 8.447, 20.644], [4.394, 8.446, 20.639], [2.193, 1.869, 18.39], [0.884, 3.214, 16.128], [4.39, 1.731, 22.03], [7.69, 3.227, 17.072], [4.343, 5.262, 18.151], [6.001, 9.296, 18.768], [7.948, 1.78, 18.435], [4.203, 4.052, 13.174], [0.887, 1.732, 22.029], [0.644, 7.862, 14.989], [0.886, 3.198, 20.638], [0.888, 6.982, 22.024], [2.888, 9.912, 18.803], [3.742, 5.37, 16.235], [7.642, 3.784, 15.056], [6.146, 0.441, 22.402], [4.389, 3.193, 20.636], [2.639, 5.689, 22.39], [9.642, 9.569, 20.931], [7.885, 5.725, 20.447], [2.638, 4.312, 20.925], [7.887, 3.198, 20.64], [0.881, 5.722, 20.444], [7.88, 0.251, 17.321], [6.088, 1.817, 19.032], [6.219, 4.686, 18.806], [9.203, 8.316, 14.625], [2.564, 4.408, 18.87], [2.639, 8.129, 22.456], [4.456, 3.137, 17.406], [4.232, 1.36, 18.624], [9.671, 9.62, 18.899], [6.14, 5.689, 22.403], [9.12, 7.044, 18.327], [6.139, 8.131, 22.461], [4.21, 8.415, 17.906], [6.145, 9.564, 20.933], [7.897, 0.474, 20.449], [0.699, 7.05, 18.481], [8.009, 5.262, 17.975], [6.138, 4.316, 20.93], [4.526, 0.556, 16.777], [9.637, 2.883, 22.457], [2.639, 0.44, 22.398], [7.891, 6.979, 22.032], [2.638, 2.881, 22.455], [3.158, 8.176, 16.006], [2.235, 9.909, 14.077], [0.892, 8.449, 20.634], [9.636, 5.69, 22.4], [2.642, 9.565, 20.93], [8.632, 7.326, 13.053], [3.142, 2.261, 14.938], [8.029, 8.324, 16.142], [4.498, 2.134, 15.997], [9.64, 4.361, 18.791], [1.482, 1.878, 15.216], [1.703, 9.18, 15.622], [5.445, 6.938, 17.681], [1.298, 0.38, 16.214], [2.357, 9.534, 12.39], [0.675, 1.669, 13.723], [9.407, 10.206, 14.201]]}, "run_times": ["melt and quench of 2 cells with the learned potential PET-MAD, 64 runs (156 atoms): 2,518 to 5,607 s each on 4 vCPUs (AMD EPYC, Intel Xeon).", "r²SCAN relaxation, 128 runs (156 atoms): 89 to 1,239 s each on 16 vCPUs (AMD EPYC, Intel Xeon).", "HSE06 single point, 3 runs (156 atoms): 444 to 1,556 s each on 16 vCPUs (AMD EPYC, Intel Xeon)."]}